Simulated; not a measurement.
{"formula": "Si", "space_group": "P2_1/m", "property": "band gap", "method": {"name": "HSE06, without phonons or spin–orbit coupling, but for the values that name the coupling", "program": "dft", "known_error": "In our tests on 27 semiconductors to which it gave under 1 eV, HSE06 missed the measured gap by 0.2 eV on average."}, "values": {"band_gap_eV": 0.8, "gap_type": "direct", "valence_top_at": "Γ", "conduction_bottom_at": "Γ", "least_direct_gap_eV": 0.8, "band_gap_with_spin_orbit_eV": 0.8}, "measured": ["Measured on Si (cubic, Fd-3m): band gap 1.11 eV.", "Measured on Si (diamond, Fd-3m): band gap 1.11 eV (298 K).", "Measured on Si (diamond structure, Fd-3m): band gap 1.12 eV.", "Measured on Si (Fd-3m): smallest direct gap 3.5 eV (single crystal, approximate).", "Measured on Si (diamond, Fd-3m): smallest direct gap 3.4 eV (approximate).", "Measured on Si (phase not stated): smallest direct gap 3.4 eV (4.2 K, at Γ point)."], "structure": {"cell": {"a": 6.138, "b": 3.848, "c": 9.097, "beta": 105.01}, "sites": [["Si", "2e", 0.0427, 0.25, 0.309], ["Si", "2e", 0.0881, 0.25, 0.0604], ["Si", "2e", 0.1937, 0.25, 0.7027], ["Si", "2e", 0.3864, 0.25, 0.5052], ["Si", "2e", 0.3966, 0.25, 0.9642]], "relaxed_in": "r²SCAN", "starting_structure": "a calculated one from the Open Quantum Materials Database"}, "ground_state": {"method": "r²SCAN", "program": "dft", "energy_above_hull_meV_per_atom": 94, "band_gap_eV": 0.45, "magnetic_order": "none"}, "notes_on_the_results": {"notes": ["Spin–orbit coupling doesn't change the gap in r²SCAN on this structure, and so is taken not to change HSE06's.", "The remaining notes are on the crystal's structure and ground state.", "The crystal lies 94 meV per atom above another structure of this formula, a measured one (COD 4104917) in space group Fd-3m."]}, "run_times": {"this_property": ["HSE06 single point with band energies (10 atoms, 72 k-points, bands at 5 k-points): 10 s on 16 vCPUs (Intel Xeon).", "r²SCAN+SOC single point with band energies (10 atoms, 72 k-points, with a search for the band edges over many further k-points): 9 s on 16 vCPUs (Intel Xeon).", "Together these used 5.1 vCPU-minutes.", "Of these, the runs added for a study of the band edges with spin–orbit coupling (methods run: r²SCAN+SOC) used 2.4 vCPU-minutes.", "A calculation may also rest on runs that weren't added for it."]}}